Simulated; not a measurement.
{"formula": "YScAl2", "space_group": "P4/mmm", "property": "orbital make-up of the electronic states", "method": {"name": "r²SCAN, with Löwdin's projections of the states", "program": "our DFT code", "known_error": "In our tests on 61 crystals, our DFT code and VASP agreed within 0.05 eV on a centre and 1 point on a share nine times in ten, but another choice of orbitals often changes a share by 10 to 60% of itself, and typically moves a centre by 0.1 eV, or by 0.3 for an early metal's d and 0.7 for a metal's p."}, "notes": ["Our DFT code projects the states on free atoms' orbitals, made orthogonal by Löwdin's method, and our own script averages over energy, so counts and shares are approximate.", "A shell's centre is the mean energy of the middle 80% of its filled states, over all its element's atoms, and its marks are the means around their 10% and 90% points. Its count includes its share of the bonds, so a formally empty shell has one too.", "Energies are from the Fermi level, and states are counted down to −17 eV. A shell may have gaps between its marks, so its centre is a mean and needn't be a level. Weight in a distant band can pull a mark far out, and the centre too.", "Densities of states are of both spins, and are converged to about 5%, except beside narrow peaks and in dips. Those at the Fermi level are averaged over about 0.1 eV, so beside a steep edge they take in its tail.", "The rest of the states lies in shells that aren't named, such as most elements' outer s, or in no orbital, as between the atoms. Most metals' empty p shells aren't projected on, so their neighbours' counts and shares take in part of that weight.", "The d shells of Y and Sc are wide enough to take in part of the neighbours' states, so their weight in the filled states and at the Fermi level can be too high."], "structure": {"cell": {"a": 3.496, "c": 6.95}, "sites": [["Y", "1a", 0, 0, 0], ["Sc", "1b", 0, 0, 0.5], ["Al", "2h", 0.5, 0.5, 0.2749]], "relaxed_in": "r²SCAN", "starting_structure": "a calculated one from the Alexandria database"}, "values": {"filled_shells": {"Y 4d": {"electrons_per_atom": 2.3, "centre_eV": -2.13, "lower_mark_eV": -5.2, "upper_mark_eV": -0.4}, "Sc 3d": {"electrons_per_atom": 1.9, "centre_eV": -1.89, "lower_mark_eV": -4.9, "upper_mark_eV": -0.4}, "Al 3p": {"electrons_per_atom": 2.3, "centre_eV": -2.53, "lower_mark_eV": -5.5, "upper_mark_eV": -1.0}}, "states_at_the_fermi_level_per_eV_per_atom": 0.39, "mean_states_per_eV_per_atom_in_ranges_from_the_fermi_level": {"−1.5 to 0 eV": 0.5, "−0.3 to 0 eV": 0.4, "0 to 0.3 eV": 0.42, "0 to 1.5 eV": 1.0}, "shares_at_the_fermi_level_percent": {"Sc 3d": 34, "Y 4d": 32, "Al 3p": 19, "the rest": 15}, "states_at_the_fermi_level_per_eV_per_atom_of_its_element": {"Y 4d": 0.5, "Sc 3d": 0.53, "Al 3p": 0.15}}, "ground_state": {"method": "r²SCAN", "program": "our DFT code", "energy_above_hull_meV_per_atom": 35, "magnetic_order": "none"}, "notes_on_the_results": {"notes": ["Within 1.5 eV of the Fermi level the density of states, per eV and atom and averaged over about 0.1 eV, is highest (1.61) at +0.90 eV. Within 1.5 eV of the Fermi level it is lowest (0.34) at +0.05 eV."]}, "run_times": {"this_property": ["Our DFT code, r²SCAN single point with density of states (4 atoms, 500 k-points, 3,610-point k-mesh for the density of states): 14 s on 4 vCPUs (AMD EPYC)."]}}